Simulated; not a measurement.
{"formula": "Mg2FeO3", "space_group": "Cm", "property": "refractive index and optical absorption", "method": {"name": "r²SCAN+U by independent particles, moved to HSE06's gap, without excitons, local fields, phonons or spin–orbit coupling", "program": "dft", "known_error": "We have no test on magnets, and in our tests on 54 other crystals with direct gaps over 1.2 eV, it missed the refractive index measured below the gap by 3% on average."}, "notes": ["In a magnet one shift for all transitions is crude, and those within an ion's own shell, which colour many such crystals, are missing.", "The onsets share the error of HSE06's gap. In our tests on 44 magnetic insulators of 3d metals, HSE06 missed the measured gap, mostly an edge of absorption, by 0.7 eV on average, and was usually too wide.", "The remaining notes are on the crystal's structure and ground state.", "In our tests on oxides, the gap in r²SCAN with a U missed measured ones by 0.5 eV on average, and was about as often too wide as too narrow.", "r²SCAN+U can choose the wrong magnetic order, or give one to a crystal that really has none.", "With a U, an order of the d orbitals can distort a crystal far more than it really does."], "caution": "The crystal's structure or ground state is in some doubt; see the notes after the results.", "values": {"refractive_index_at_long_wavelengths": 1.87, "electronic_permittivity": 3.48, "refractive_index_at_589_nm": 1.9, "refractive_index_at_589_nm_by_polarisation": {"nearly perpendicular to the ab plane": 1.89, "along b": 1.9, "at 8° from a": 1.92}, "birefringence_at_long_wavelengths": 0.022, "birefringence_at_589_nm": 0.033, "abbe_number": 31, "onset_of_direct_absorption_at_1_per_μm_eV": 3.78, "onset_above_band_gap_eV": 0.41, "onset_of_direct_absorption_at_10_per_μm_eV": 3.83, "direct_absorption_at_589_nm_per_μm": 0, "efficiency_of_an_ideal_solar_cell_0.5_μm_thick_by_direct_absorption_percent": 0.4}, "measured": ["Measured on Mg2FeO3 (phase not stated): refractive index 1.95 (at 589 nm)."], "structure": {"cell": {"a": 5.225, "b": 8.972, "c": 5.249, "beta": 110.29}, "sites": [["Mg", "2a", 0, 0, 0], ["Mg", "2a", 0.4919, 0, 0.508], ["Mg", "4b", 0.4928, 0.3323, 0.4969], ["Fe", "4b", 0.4888, 0.1681, 0.0002], ["O", "2a", 0.2298, 0, 0.7391], ["O", "2a", 0.7399, 0, 0.2454], ["O", "4b", 0.2429, 0.1623, 0.2642], ["O", "4b", 0.252, 0.3345, 0.7441]], "relaxed_in": "r²SCAN+U (U = 2.5 eV on Fe)", "starting_structure": "a calculated one from the Alexandria database"}, "ground_state": {"method": "r²SCAN+U", "program": "dft", "energy_above_hull_meV_per_atom": 14, "magnetic_order": "antiferromagnetic"}, "notes_on_the_results": {"notes": ["Every transition is moved up by 0.38 eV, which makes the least direct gap 3.38 eV, as in HSE06. That is also its band gap.", "The transition across r²SCAN+U's least direct gap is forbidden or nearly so: its Kane energy 2|p|²/m is under 0.01 eV. The first transition at that point whose mean Kane energy is 1 eV or more lies 1.99 eV higher.", "Direct absorption that is under 1 per μm, but can still matter in a thick piece, begins at the least direct gap of 3.38 eV.", "Some polarisation reaches 1 per μm at 3.76 eV, and at 3.86 eV all of them do, a spread of 0.10 eV. The first polarisation lies at 5° from a and the last perpendicular to the ab plane, 84° apart.", "Up to 10 eV, the mean ε₂, smoothed by 0.1 eV, has peaks of 1.3 at 3.9 eV, 3.0 at 6.9 eV and 3.0 at 8.4 eV.", "The remaining notes are on the crystal's structure and ground state.", "The crystal's relaxation began in space group C2/m with 12 atoms in the primitive cell, and didn't keep that symmetry.", "The lowest calculated mixture of competing phases rests on the fitted energy of Fe, with which that metal's compounds are usually off by 0.1 eV for each of its atoms, and seldom by over 0.3. Alloys and other metal-rich compounds of Fe are left out in r²SCAN+U, and one of them might lower the mixture."]}, "run_times": {"this_property": ["HSE06 single point, 2 runs (24 atoms, 32 k-points, spin-polarised): 52 to 54 s each on 16 vCPUs (AMD EPYC).", "PBEsol+U single point, 2 runs (24 atoms, 12 k-points, spin-polarised): 10 to 14 s each on 4 vCPUs (AMD EPYC).", "PBEsol+U search for the lowest filling of the orbitals (24 atoms, 12 k-points, spin-polarised, light settings): 1.8 min on 4 vCPUs (AMD EPYC).", "r²SCAN+U single point with independent-particle optics (24 atoms, 168 k-points, 84-point k-mesh for the optics, 186 bands, k·p interpolation between the k-points, spin-polarised): 74 s on 16 vCPUs (AMD EPYC).", "r²SCAN+U single point with independent-particle optics (24 atoms, 168 k-points, 1 k-point for the optics, 54 empty bands, spin-polarised): 68 s on 16 vCPUs (AMD EPYC).", "Together these used 75 vCPU-minutes."]}}